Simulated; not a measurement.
{"material": "amorphous La₁O₁.₀₉N₀.₂₇ on 4H-SiC", "family": "amorphous insulators on GaN and silicon carbide", "design": {"channel": "4H-SiC", "host": "La", "guest": null, "share": 0.5, "nitrogen": 0.2}, "what": "one cell of amorphous La₁O₁.₀₉N₀.₂₇", "formula": "La39N11O42", "method": "Quenched from the melt with the learned potential PET-MAD, which also gave the vibrations, and relaxed with its cell in r²SCAN (our DFT code). The gap with vibrations is from one snapshot, so its difference from the gap at rest is noisy. A gap is at Γ. It passes over one filled level for every 20 anions, and up to as many empty ones that are spread over fewer than ten atoms. The optical permittivity is from r²SCAN in VASP.", "check_against_measurements": {"summary": "Barriers for holes were compared with 18 photoemission values from three groups, mostly of simple oxides on GaN. A change of insulator within one group's values was 0.63 eV off, against 1.03 eV for predicting no change, but among the metal oxides alone it was hardly better than predicting no change. Barriers for electrons failed the same check (1.6 eV off, no better than no change), and oxynitrides, the interface's own dipole and the other properties are unchecked.", "properties": {"barrier for holes": {"bar": "missed, with an error in a change of 0.63 eV, where 0.5 was allowed and predicting no change gives 1.03", "least_change_taken_as_resolved": "0.65 eV"}}, "failed": {"barrier for electrons": "an error in a change of 1.63 eV, against a bar of 0.50 and 1.60 for predicting no change"}}, "known_limit": "Against 12 measured cases on GaN and SiC, ten of this method's conduction edges were within about 0.8 eV, as often high as low. MgO's was about 3 eV too low, and that of an oxide of Al and Ti 1.5 eV too high. So a change in the barrier for electrons between insulators was no better than predicting none.", "caveats": ["By our own rule, a cell is partly crystallised if its cations' strongest Bragg peak is over half a perfect crystal's. Glassy ones have 0.15 to 0.4 of it, and some lie between.", "The hybrid's gaps of these glasses can miss those of real films by about 2 eV either way. Silica's is 9.9 eV against a measured 8.9 (Afanas'ev and Stesmans, 2000), and MgO's barriers on GaN are 2.3 eV for holes and 0.1 for electrons, against a measured 1.2 and 2.8 (Supardan and colleagues, 2019)."], "quench_ps": 14.1, "partly_crystallised": false, "density_g_cm3": 5.859, "optical_permittivity_zz": 4.668, "gap_ev": {"r2scan": 2.287, "hse06": 3.037, "dielectric_dependent_pbe0": 3.504, "dielectric_dependent_pbe0_with_vibrations": 3.248}, "cations": {"La": {"anions_around": 5.564, "median_bond_angstrom": 2.458}}, "largest_force_left_ev_angstrom": 0.032, "structure_from_learned_potential": {"lattice_angstrom": [[12.017, 0.0, 0.0], [0.0, 12.017, 0.0], [0.0, 0.0, 12.017]], "sites_fractional": [["La", 0.5389, 0.277, 0.9399], ["La", 0.5398, 0.004, 0.1091], ["N", 0.6624, 0.414, 0.5837], ["O", 0.3487, 0.9417, 0.142], ["La", 0.0818, 0.8237, 0.3725], ["O", 0.8873, 0.6455, 0.9931], ["La", 0.1756, 0.3129, 0.4327], ["O", 0.5574, 0.7999, 0.1081], ["La", 0.0446, 0.115, 0.9544], ["La", 0.8338, 0.9122, 0.658], ["O", 0.8047, 0.9642, 0.454], ["N", 0.1728, 0.5083, 0.7551], ["La", 0.1897, 0.0469, 0.203], ["La", 0.6455, 0.0948, 0.4434], ["O", 0.6446, 0.9662, 0.2803], ["N", 0.2557, 0.2443, 0.5988], ["O", 0.5072, 0.9763, 0.5303], ["La", 0.2309, 0.366, 0.9837], ["O", 0.5358, 0.7215, 0.4328], ["N", 0.2619, 0.1681, 0.3338], ["La", 0.9262, 0.6278, 0.1826], ["N", 0.1123, 0.7132, 0.205], ["O", 0.9162, 0.4701, 0.7832], ["N", 0.1518, 0.2358, 0.8483], ["N", 0.8588, 0.4488, 0.2479], ["O", 0.9495, 0.7686, 0.7523], ["N", 0.7101, 0.0933, 0.6447], ["O", 0.2791, 0.8838, 0.4003], ["La", 0.7236, 0.7958, 0.3992], ["O", 0.7262, 0.2835, 0.8813], ["La", 0.4415, 0.8135, 0.2689], ["La", 0.3529, 0.5945, 0.8047], ["La", 0.84, 0.9871, 0.2168], ["La", 0.2135, 0.5455, 0.2135], ["La", 0.2071, 0.569, 0.5655], ["La", 0.4161, 0.271, 0.2576], ["O", 0.3421, 0.4042, 0.1376], ["N", 0.7757, 0.7187, 0.5694], ["O", 0.5208, 0.7766, 0.7212], ["La", 0.4682, 0.3352, 0.5977], ["O", 0.4814, 0.2115, 0.7457], ["La", 0.4655, 0.5507, 0.0694], ["La", 0.5996, 0.7774, 0.9126], ["O", 0.9273, 0.2561, 0.5883], ["O", 0.0068, 0.2689, 0.3573], ["O", 0.2829, 0.4716, 0.3943], ["O", 0.8818, 0.1608, 0.0774], ["O", 0.1297, 0.7655, 0.8906], ["O", 0.0641, 0.4553, 0.0759], ["La", 0.9502, 0.1012, 0.4667], ["La", 0.3322, 0.0688, 0.4835], ["O", 0.4792, 0.2119, 0.4491], ["O", 0.0331, 0.4668, 0.528], ["O", 0.0215, 0.002, 0.3034], ["O", 0.4088, 0.4242, 0.9044], ["O", 0.7797, 0.2132, 0.3552], ["N", 0.5472, 0.2018, 0.13], ["La", 0.8625, 0.3862, 0.4342], ["O", 0.9286, 0.0042, 0.8355], ["La", 0.2418, 0.7862, 0.0421], ["O", 0.0224, 0.9576, 0.5717], ["O", 0.4253, 0.5396, 0.6028], ["La", 0.7643, 0.0778, 0.9182], ["La", 0.0678, 0.345, 0.7048], ["La", 0.4107, 0.8106, 0.5729], ["O", 0.7926, 0.9328, 0.0434], ["La", 0.6933, 0.328, 0.1979], ["O", 0.6546, 0.6024, 0.8389], ["O", 0.4183, 0.7088, 0.9428], ["O", 0.2962, 0.9715, 0.667], ["La", 0.0675, 0.579, 0.9055], ["N", 0.3883, 0.6365, 0.2319], ["La", 0.9817, 0.3044, 0.1716], ["O", 0.0775, 0.7147, 0.54], ["La", 0.5591, 0.0131, 0.7247], ["O", 0.096, 0.9494, 0.0348], ["O", 0.2444, 0.5798, 0.0039], ["O", 0.5659, 0.06, 0.9243], ["O", 0.6288, 0.4368, 0.0416], ["La", 0.1308, 0.8493, 0.6933], ["La", 0.6245, 0.6086, 0.6437], ["La", 0.7753, 0.4882, 0.9228], ["La", 0.9423, 0.8376, 0.9407], ["O", 0.7081, 0.9081, 0.8108], ["La", 0.7602, 0.2792, 0.6875], ["O", 0.1458, 0.209, 0.0976], ["O", 0.5536, 0.414, 0.2865], ["O", 0.8749, 0.7916, 0.2778], ["La", 0.9292, 0.6189, 0.6328], ["La", 0.294, 0.1447, 0.7578], ["O", 0.2719, 0.7211, 0.6688], ["La", 0.4681, 0.5423, 0.3902]]}, "structure_after_r2scan": {"lattice_angstrom": [[12.269, 0.082, -0.091], [0.082, 11.898, 0.067], [-0.091, 0.067, 12.123]], "sites_fractional": [["La", 0.5454, 0.2774, 0.9375], ["La", 0.5397, 0.0063, 0.1094], ["N", 0.655, 0.4137, 0.5966], ["O", 0.3508, 0.9462, 0.1331], ["La", 0.0652, 0.818, 0.369], ["O", 0.8913, 0.6418, 0.9886], ["La", 0.1795, 0.312, 0.4239], ["O", 0.5574, 0.806, 0.1074], ["La", 0.0494, 0.1115, 0.9567], ["La", 0.834, 0.9133, 0.6635], ["O", 0.8035, 0.9675, 0.4604], ["N", 0.1721, 0.5038, 0.7571], ["La", 0.1927, 0.0376, 0.2098], ["La", 0.648, 0.1004, 0.4465], ["O", 0.6482, 0.9752, 0.2814], ["N", 0.2421, 0.2369, 0.5916], ["O", 0.511, 0.9763, 0.5302], ["La", 0.2302, 0.3567, 0.987], ["O", 0.5282, 0.7235, 0.4313], ["N", 0.2692, 0.1669, 0.3289], ["La", 0.9106, 0.6345, 0.1816], ["N", 0.0875, 0.7043, 0.2132], ["O", 0.9144, 0.464, 0.7787], ["N", 0.1548, 0.2287, 0.8469], ["N", 0.8586, 0.4479, 0.2424], ["O", 0.953, 0.7646, 0.7549], ["N", 0.7075, 0.0975, 0.6475], ["O", 0.2726, 0.9012, 0.3763], ["La", 0.7166, 0.8027, 0.4047], ["O", 0.7299, 0.2797, 0.8801], ["La", 0.4333, 0.8192, 0.2697], ["La", 0.3494, 0.5889, 0.8085], ["La", 0.838, 0.992, 0.2181], ["La", 0.2079, 0.5505, 0.2101], ["La", 0.204, 0.5662, 0.5667], ["La", 0.4192, 0.2722, 0.2579], ["O", 0.3328, 0.4029, 0.1441], ["N", 0.7737, 0.7165, 0.5702], ["O", 0.5227, 0.7833, 0.7264], ["La", 0.4757, 0.3386, 0.6016], ["O", 0.4743, 0.2094, 0.748], ["La", 0.4641, 0.5405, 0.0804], ["La", 0.603, 0.7744, 0.9154], ["O", 0.9259, 0.256, 0.5859], ["O", 0.009, 0.2711, 0.3557], ["O", 0.2788, 0.4795, 0.396], ["O", 0.8826, 0.1559, 0.0801], ["O", 0.142, 0.7647, 0.8825], ["O", 0.0663, 0.4433, 0.0622], ["La", 0.9507, 0.1003, 0.4684], ["La", 0.3368, 0.0672, 0.4796], ["O", 0.4828, 0.2226, 0.447], ["O", 0.0386, 0.4629, 0.528], ["O", 0.0164, 0.0017, 0.3031], ["O", 0.4091, 0.4231, 0.9136], ["O", 0.7798, 0.2188, 0.3602], ["N", 0.5474, 0.2087, 0.1295], ["La", 0.8737, 0.3872, 0.4299], ["O", 0.9278, 0.003, 0.8406], ["La", 0.2569, 0.7876, 0.0276], ["O", 0.0133, 0.9617, 0.5846], ["O", 0.4277, 0.5415, 0.605], ["La", 0.7681, 0.073, 0.9234], ["La", 0.0678, 0.3406, 0.7022], ["La", 0.414, 0.8088, 0.5811], ["O", 0.8096, 0.9229, 0.0474], ["La", 0.6899, 0.3368, 0.2008], ["O", 0.6634, 0.6042, 0.8369], ["O", 0.4213, 0.7038, 0.943], ["O", 0.2944, 0.9654, 0.6582], ["La", 0.0693, 0.5776, 0.9039], ["N", 0.3778, 0.6445, 0.2323], ["La", 0.9815, 0.3018, 0.1673], ["O", 0.075, 0.7152, 0.5416], ["La", 0.563, 0.0154, 0.7268], ["O", 0.109, 0.9448, 0.03], ["O", 0.2412, 0.5828, 0.0063], ["O", 0.5723, 0.0596, 0.9282], ["O", 0.6347, 0.4387, 0.0377], ["La", 0.1312, 0.8455, 0.6907], ["La", 0.6254, 0.6094, 0.6471], ["La", 0.781, 0.4847, 0.9218], ["La", 0.9523, 0.8349, 0.9423], ["O", 0.7098, 0.9068, 0.8153], ["La", 0.7664, 0.2804, 0.6891], ["O", 0.1428, 0.2039, 0.0985], ["O", 0.5442, 0.4379, 0.2644], ["O", 0.8684, 0.7922, 0.291], ["La", 0.9278, 0.6189, 0.6346], ["La", 0.2908, 0.1414, 0.7498], ["O", 0.2737, 0.7174, 0.6646], ["La", 0.4594, 0.5462, 0.3905]]}, "run_times": ["r²SCAN and HSE06 on the channel's crystal in our DFT code (8 atoms): 8 s on 16 vCPUs (Intel Xeon).", "melt, quench and vibrations of the glass with PET-MAD, 6 runs (92 atoms): 1,346 to 2,414 s each on 4 vCPUs (AMD EPYC).", "r²SCAN relaxation of the glass in our DFT code, 6 runs (92 atoms): 142 to 926 s each on 16 vCPUs (AMD EPYC, Intel Xeon).", "levels of the glass in our DFT code, once with HSE06 and twice with dielectric-dependent PBE0, 6 runs (92 atoms): 283 to 610 s each on 16 vCPUs (AMD EPYC, Intel Xeon).", "melt and quench of the insulator on the channel with PET-MAD, 10 runs (264 atoms): 1,027 to 1,614 s each on 16 vCPUs (AMD EPYC).", "r²SCAN relaxation of the stack in our DFT code, 10 runs (360 atoms): 288 to 1,242 s each on 16 vCPUs (AMD EPYC, Intel Xeon)."]}